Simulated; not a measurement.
{"formula": "C10H14N8NiO2", "space_group": "C2/m", "property": "band gap and magnetic moments under pressure", "method": {"name": "r²SCAN+rVV10, from cells of slightly less and more volume with the shape and atoms relaxed, at 0 K", "program": "dft", "known_error": "In our tests of r²SCAN on nine mostly stiff crystals without moments, the gap's dE/d ln V was on average 1.0 eV from the measured one and its dE/dP 7 meV per GPa, though a soft crystal's error per GPa can be many times that, and those tests say nothing of a magnet's slopes."}, "notes": ["Its molecules, chains or layers are only weakly bound to one another, so the modulus, and any slope per GPa, is rough.", "The remaining notes are on the crystal's structure and ground state.", "Without a U, the gap in r²SCAN+rVV10 of a compound with moments on an open d shell can be several times too narrow.", "r²SCAN+rVV10 can choose the wrong magnetic order, or give one to a crystal that really has none."], "caution": "Some of these results are doubtful; see the notes after them.", "structure": {"cell": {"a": 12.975, "b": 7.304, "c": 7.962, "beta": 112.14}, "sites": [["Ni", "2a", 0, 0, 0], ["C", "4i", 0.18, 0, 0.3473], ["C", "4i", 0.1868, 0, 0.6568], ["C", "4i", 0.3601, 0, 0.5952], ["C", "8j", 0.1151, 0.3456, 0.9289], ["O", "4i", 0.0763, 0, 0.2797], ["N", "4i", 0.2392, 0, 0.5246], ["N", "4i", 0.3705, 0, 0.1388], ["N", "8j", 0.105, 0.1998, 0.9808], ["H", "4i", 0.0969, 0, 0.5883], ["H", "4i", 0.2295, 0, 0.2621], ["H", "4i", 0.3886, 0, 0.4829], ["H", "8j", 0.108, 0.3783, 0.3213], ["H", "8j", 0.2128, 0.1211, 0.743]], "relaxed_in": "r²SCAN+rVV10", "starting_structure": "a measured one from the Crystallography Open Database"}, "values": {"gap_slope_with_pressure_meV_per_GPa": -141, "gap_slope_with_log_volume_eV": 2.63, "least_direct_gap_slope_with_log_volume_eV": 0.6, "log_moment_slope_with_log_volume": 0.0, "hydrostatic_bulk_modulus_GPa": 18.6}, "ground_state": {"method": "r²SCAN+rVV10", "program": "dft", "energy_above_hull_meV_per_atom": 225, "band_gap_eV": 3.01, "magnetic_order": "ferromagnetic", "kind_of_order_is_decided_in_this_method": false}, "notes_on_the_results": {"notes": ["With 2% less and more volume (steps of 0.02 in ln V), and the shape and atoms relaxed, in the same magnetic order, the pressure changes by +0.41 and −0.33 GPa, which is a bulk modulus of 18.6 GPa. Each 1% of volume changes a by 0.65%, b by 0.15% and c by 0.23%, and the angles too.", "The r²SCAN+rVV10 gap changes by −55 meV when squeezed and by +50 meV when stretched, so dE/d ln V is 2.63 eV and dE/dP is −141.3 meV per GPa.", "The least direct gap changes by −14 meV when squeezed and by +10 meV when stretched, so its dE/d ln V is 0.60 eV and its dE/dP is −32.1 meV per GPa.", "The integral of the spin density's size, which is 0.06 μB per atom, changes by +0.01% when squeezed and by 0.00% when stretched, so d ln m/d ln V is 0.00. The net moment doesn't change.", "Its elastic constants didn't settle whether the structure is mechanically stable, and these results are for it with its symmetry kept.", "A slope of under 1 eV in the volume is within the method's error, so even its sign is unsure.", "The remaining notes are on the crystal's structure and ground state.", "The magnetic order is undecided, since the lowest states are too close to rank with confidence. The spins lie 7.3 Å or more apart and hardly couple, so they would be paramagnetic at all but the lowest temperatures.", "The gap depends on the order: in r²SCAN+rVV10 and on the same k-points, another state, with opposed spins and no net moment, has a gap that is 0.26 eV wider."]}, "run_times": {"this_property": ["r²SCAN+rVV10 relaxation in a fixed cell, 9 runs (35 atoms, 120 k-points, spin-polarised): from 19 s (1 step) to 79 s (8 steps) on 16 vCPUs (AMD EPYC), summing to 7.1 min.", "r²SCAN+rVV10 single point with band energies, 3 runs (35 atoms, 120 k-points, spin-polarised): from 20 s (bands at 49 k-points) to 28 s (bands at 34 k-points) on 16 vCPUs (AMD EPYC), summing to 68 s.", "Together these used 2.2 vCPU-hours."]}}